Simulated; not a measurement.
{"material": "amorphous Ga₀.₇Ta₀.₃O₁.₈ on InP", "family": "amorphous insulators on silicon, germanium and other cubic channels", "design": {"channel": "InP", "host": "Ga", "guest": "Ta", "share": 0.3, "nitrogen": 0}, "what": "one periodic stack of amorphous Ga₀.₇Ta₀.₃O₁.₈ and InP(001), with two interfaces", "formula": "Ga39In48Ta17O113P40", "method": "A stack is periodic, with two abrupt interfaces on InP(001), and has no native oxide, interlayer, hydrogen or fixed charge. Both of the channel's faces end in In. The insulator has just enough extra anions to take the electrons of the faces' cut bonds. The insulator was melted and quenched between the faces by the learned potential PET-MAD, with every mass set to 25 u, under restraints that keep the channel whole, its back bonds free of anions, the anions apart and the film unpolarised. Then r²SCAN relaxed it for up to about eight steps at one k-point, with the channel's inner planes held, and lined up the two sides by the potentials at their atoms. The insulator's edges are medians over 6 cells of the glass alone, which PET-MAD quenched and r²SCAN relaxed. They are from PBE0 with 1/ε∞ of exact exchange, in one snapshot of PET-MAD's zero-point and 300 K vibrations. The channel's edges are HSE06's at r²SCAN's lattice, with the valence edge raised as spin–orbit coupling raises r²SCAN's. The code is our DFT code, but for the channel's lattice and spin–orbit shift and the glass's ε∞, which are VASP's.", "check_against_measurements": {"summary": "This method failed its check, against internal photoemission from one group on 12 channels and photoemission from seven groups on silicon. Between channels, a change in the insulator's conduction edge over the channel's valence edge was 0.68 eV off (root mean square), where 0.5 was allowed and predicting no change gives 0.70. A change of insulator was 0.69 eV off for electrons, against 0.64, and 0.87 for holes, against 0.92. Without silica, both were about twice as far off as predicting no change. Against internal photoemission, the conduction edges of insulators other than silica lay 0.5 eV too low on silicon, on average, and 0.5 eV too high on germanium. Barriers for holes were 0.7 eV too high on average, and Al₂O₃'s and HfO₂'s on silicon 0.9 to 2.3 eV too high. Nine of the alloy channels weren't compared, SiGe among them. The channel's gap, which the barrier for electrons subtracts, is unchecked, as are the density, the permittivity and the bonds.", "properties": {}}, "caveats": ["The potential feels no long-range field, and it sets where the ions near the interface end up, and so the interface's dipole. Melting eight pairs again in r²SCAN moved their mean barriers by up to 0.7 eV, and the standard errors leave that out.", "A stack has a gap if r²SCAN gives it over 0.3 eV at its one k-point. The others are averaged in, and the mean is unsound if they are the majority.", "By our own rule, a cell is partly crystallised if its cations' strongest Bragg peak is over half a perfect crystal's. Glassy ones have 0.15 to 0.4 of it, and some lie between.", "The hybrid's gaps of these glasses can miss those of real films by about 2 eV either way. Silica's is 9.9 eV against a measured 8.9 (Afanas'ev and Stesmans, 2000)."], "this_stack": {"electron_barrier_ev": 1.281, "hole_barrier_ev": 3.048, "r2scan_gap_at_one_k_point_ev": 1.332}, "mean_of_all_stacks": {"electron_barrier_ev": 1.548, "hole_barrier_ev": 2.777, "percent_with_a_gap": 100.0}, "partly_crystallised": false, "strongest_bragg_peak_of_the_cations": 0.166, "mean_atom_of_the_channel_faces": {"bonds_to_insulator_anions": 2.625, "bonds_to_insulator_cations": 0.188, "bonds_along_the_face": 0.0, "share_with_under_four_bonds": 0.0}, "largest_force_left_ev_angstrom": 0.12, "quench_ps": 14.4, "structure_from_learned_potential": {"lattice_angstrom": [[11.81, 0.0, 0.0], [0.0, 11.81, 0.0], [0.0, 0.0, 34.1]], "sites_fractional": [["In", 0.026, 0.0158, 0.4244], ["In", 0.243, 0.2522, 0.4241], ["In", 0.9686, 0.4773, 0.4442], ["In", 0.2695, 0.7323, 0.4434], ["In", 0.5156, 0.9886, 0.4402], ["In", 0.7523, 0.2428, 0.4198], ["In", 0.4861, 0.487, 0.4274], ["In", 0.7289, 0.7252, 0.4324], ["P", 0.1059, 0.3809, 0.3893], ["P", 0.3816, 0.1135, 0.3939], ["P", 0.1392, 0.8606, 0.3941], ["P", 0.3661, 0.6226, 0.3857], ["P", 0.6188, 0.3713, 0.3843], ["P", 0.8858, 0.1213, 0.3826], ["P", 0.6275, 0.8735, 0.3899], ["P", 0.8754, 0.6175, 0.3933], ["In", 0.0028, 0.2539, 0.343], ["In", 0.2523, 0.9947, 0.3481], ["In", 0.0011, 0.7487, 0.3489], ["In", 0.2418, 0.4968, 0.3459], ["In", 0.4933, 0.2414, 0.3456], ["In", 0.7482, 0.9963, 0.3456], ["In", 0.4976, 0.7488, 0.347], ["In", 0.7497, 0.5011, 0.346], ["P", 0.125, 0.125, 0.303], ["P", 0.375, 0.375, 0.303], ["P", 0.125, 0.625, 0.303], ["P", 0.375, 0.875, 0.303], ["P", 0.625, 0.125, 0.303], ["P", 0.875, 0.375, 0.303], ["P", 0.625, 0.625, 0.303], ["P", 0.875, 0.875, 0.303], ["In", 0.0, 0.0, 0.2597], ["In", 0.25, 0.25, 0.2597], ["In", 0.0, 0.5, 0.2597], ["In", 0.25, 0.75, 0.2597], ["In", 0.5, 0.0, 0.2597], ["In", 0.75, 0.25, 0.2597], ["In", 0.5, 0.5, 0.2597], ["In", 0.75, 0.75, 0.2597], ["P", 0.125, 0.375, 0.2165], ["P", 0.375, 0.125, 0.2165], ["P", 0.125, 0.875, 0.2165], ["P", 0.375, 0.625, 0.2165], ["P", 0.625, 0.375, 0.2165], ["P", 0.875, 0.125, 0.2165], ["P", 0.625, 0.875, 0.2165], ["P", 0.875, 0.625, 0.2165], ["In", 0.0, 0.25, 0.1732], ["In", 0.25, 0.0, 0.1732], ["In", 0.0, 0.75, 0.1732], ["In", 0.25, 0.5, 0.1732], ["In", 0.5, 0.25, 0.1732], ["In", 0.75, 0.0, 0.1732], ["In", 0.5, 0.75, 0.1732], ["In", 0.75, 0.5, 0.1732], ["P", 0.125, 0.125, 0.1299], ["P", 0.375, 0.375, 0.1299], ["P", 0.125, 0.625, 0.1299], ["P", 0.375, 0.875, 0.1299], ["P", 0.625, 0.125, 0.1299], ["P", 0.875, 0.375, 0.1299], ["P", 0.625, 0.625, 0.1299], ["P", 0.875, 0.875, 0.1299], ["In", 0.9955, 0.0053, 0.0866], ["In", 0.2475, 0.2568, 0.0855], ["In", 0.997, 0.4994, 0.0857], ["In", 0.2572, 0.7452, 0.0876], ["In", 0.495, 0.004, 0.0866], ["In", 0.7554, 0.2438, 0.0859], ["In", 0.4904, 0.5101, 0.0829], ["In", 0.7436, 0.7485, 0.0839], ["P", 0.1286, 0.3901, 0.0408], ["P", 0.3645, 0.122, 0.0426], ["P", 0.1252, 0.8707, 0.0491], ["P", 0.386, 0.6554, 0.038], ["P", 0.6202, 0.368, 0.0436], ["P", 0.8831, 0.1289, 0.0416], ["P", 0.6271, 0.8904, 0.0415], ["P", 0.8617, 0.6095, 0.0379], ["In", 0.0333, 0.2457, 0.9948], ["In", 0.2322, 0.9892, 0.9985], ["In", 0.9937, 0.7528, 0.007], ["In", 0.2309, 0.5523, 0.0007], ["In", 0.5175, 0.2225, 0.001], ["In", 0.7622, 0.9946, 0.9922], ["In", 0.5112, 0.8459, 0.9812], ["In", 0.7705, 0.4417, 0.9956], ["O", 0.0711, 0.6266, 0.6346], ["O", 0.447, 0.3181, 0.5474], ["O", 0.5805, 0.3503, 0.7419], ["Ga", 0.9276, 0.5289, 0.7441], ["O", 0.7246, 0.3703, 0.7959], ["O", 0.3184, 0.8084, 0.8295], ["Ga", 0.4914, 0.9448, 0.5485], ["Ta", 0.7692, 0.9875, 0.5992], ["O", 0.652, 0.9081, 0.949], ["O", 0.0851, 0.0252, 0.5272], ["O", 0.1044, 0.6566, 0.9695], ["O", 0.9099, 0.8887, 0.9791], ["O", 0.7511, 0.2952, 0.6747], ["O", 0.0414, 0.5907, 0.552], ["O", 0.0204, 0.3407, 0.6443], ["O", 0.669, 0.6119, 0.8119], ["O", 0.2787, 0.5853, 0.7889], ["Ga", 0.6297, 0.2032, 0.6612], ["O", 0.3007, 0.1726, 0.8891], ["Ga", 0.44, 0.3259, 0.7202], ["O", 0.3798, 0.6122, 0.4756], ["O", 0.8875, 0.3159, 0.969], ["O", 0.6864, 0.0718, 0.6351], ["O", 0.1355, 0.5685, 0.463], ["Ga", 0.9924, 0.4985, 0.6494], ["Ga", 0.7216, 0.7043, 0.6175], ["Ga", 0.7484, 0.4834, 0.6788], ["Ga", 0.9477, 0.1218, 0.7659], ["Ga", 0.5658, 0.6325, 0.6737], ["Ta", 0.8941, 0.8058, 0.7686], ["Ga", 0.321, 0.3865, 0.5762], ["Ga", 0.0564, 0.9348, 0.7118], ["Ta", 0.3987, 0.0702, 0.9151], ["Ga", 0.0699, 0.6582, 0.5033], ["O", 0.6784, 0.1371, 0.8042], ["O", 0.49, 0.7345, 0.7854], ["Ga", 0.7394, 0.7952, 0.5373], ["O", 0.6933, 0.3724, 0.9454], ["O", 0.5963, 0.478, 0.6668], ["O", 0.1892, 0.4583, 0.5983], ["Ga", 0.7784, 0.1059, 0.846], ["Ga", 0.2647, 0.9838, 0.6643], ["O", 0.2702, 0.2668, 0.8025], ["O", 0.252, 0.1709, 0.5298], ["O", 0.9332, 0.1736, 0.5098], ["Ga", 0.0699, 0.9195, 0.6098], ["O", 0.0485, 0.8632, 0.6614], ["O", 0.4187, 0.2231, 0.9492], ["Ta", 0.3779, 0.7753, 0.8874], ["O", 0.0805, 0.2654, 0.8565], ["O", 0.7675, 0.2098, 0.8856], ["O", 0.6048, 0.1374, 0.7197], ["O", 0.9813, 0.823, 0.9078], ["O", 0.788, 0.471, 0.7315], ["Ga", 0.8957, 0.2694, 0.5511], ["O", 0.5267, 0.9234, 0.7556], ["Ga", 0.6335, 0.9309, 0.8964], ["O", 0.1298, 0.1335, 0.4545], ["Ga", 0.5521, 0.2215, 0.5663], ["O", 0.1191, 0.8024, 0.5797], ["Ga", 0.2293, 0.2835, 0.8547], ["O", 0.3049, 0.8057, 0.7426], ["O", 0.8427, 0.2086, 0.5959], ["O", 0.0236, 0.0361, 0.8913], ["O", 0.3002, 0.6779, 0.575], ["O", 0.1252, 0.3396, 0.484], ["O", 0.8276, 0.4145, 0.5387], ["O", 0.4801, 0.2769, 0.6699], ["O", 0.0708, 0.468, 0.7538], ["O", 0.5767, 0.4153, 0.4809], ["Ga", 0.4548, 0.6352, 0.5815], ["O", 0.7839, 0.8481, 0.6231], ["O", 0.5242, 0.5847, 0.5344], ["Ta", 0.3503, 0.7354, 0.6924], ["Ga", 0.1262, 0.3143, 0.6052], ["Ta", 0.2248, 0.1437, 0.7736], ["Ga", 0.1181, 0.755, 0.9269], ["O", 0.3152, 0.4186, 0.7243], ["O", 0.7316, 0.6456, 0.6667], ["O", 0.4123, 0.0154, 0.6817], ["O", 0.1864, 0.0148, 0.7096], ["O", 0.1609, 0.2951, 0.9519], ["Ga", 0.6228, 0.7027, 0.8541], ["O", 0.8868, 0.8393, 0.5319], ["O", 0.1829, 0.7672, 0.5001], ["O", 0.4759, 0.7879, 0.5392], ["O", 0.8679, 0.088, 0.948], ["O", 0.0851, 0.1842, 0.7522], ["Ga", 0.4661, 0.4467, 0.5175], ["O", 0.5441, 0.8392, 0.8644], ["O", 0.4916, 0.481, 0.7915], ["Ta", 0.1107, 0.1905, 0.5088], ["O", 0.1434, 0.8942, 0.9515], ["Ta", 0.5032, 0.7082, 0.4901], ["O", 0.3421, 0.3869, 0.449], ["Ga", 0.2346, 0.4557, 0.4812], ["O", 0.2343, 0.7136, 0.8958], ["O", 0.0539, 0.2761, 0.5593], ["O", 0.6698, 0.7734, 0.4904], ["O", 0.4291, 0.8274, 0.4594], ["O", 0.1983, 0.0256, 0.6171], ["O", 0.7682, 0.966, 0.8707], ["O", 0.3916, 0.9907, 0.9658], ["Ga", 0.5993, 0.7674, 0.7454], ["O", 0.5422, 0.0645, 0.8953], ["O", 0.9157, 0.1102, 0.8188], ["O", 0.27, 0.2492, 0.6015], ["O", 0.4407, 0.7575, 0.9365], ["O", 0.4286, 0.48, 0.6014], ["O", 0.4647, 0.6424, 0.8609], ["O", 0.5626, 0.6849, 0.6172], ["O", 0.0281, 0.7872, 0.7308], ["O", 0.8452, 0.4644, 0.6338], ["O", 0.9368, 0.9918, 0.5909], ["Ta", 0.9313, 0.9912, 0.5218], ["Ga", 0.5136, 0.3929, 0.6339], ["Ga", 0.0489, 0.1205, 0.8487], ["O", 0.2894, 0.8274, 0.6549], ["O", 0.6617, 0.1514, 0.9717], ["Ta", 0.6407, 0.5012, 0.7745], ["O", 0.9201, 0.6055, 0.49], ["O", 0.9034, 0.6505, 0.7747], ["O", 0.7781, 0.0439, 0.5398], ["O", 0.2919, 0.3961, 0.8837], ["Ga", 0.7167, 0.3734, 0.4997], ["O", 0.5859, 0.6298, 0.4465], ["O", 0.8215, 0.3656, 0.4587], ["Ta", 0.3003, 0.334, 0.9345], ["O", 0.3282, 0.9469, 0.5532], ["O", 0.5099, 0.7764, 0.6979], ["O", 0.3529, 0.0208, 0.7748], ["O", 0.8367, 0.2091, 0.7445], ["Ga", 0.3005, 0.0967, 0.576], ["O", 0.3345, 0.4594, 0.9635], ["O", 0.608, 0.6097, 0.7323], ["O", 0.2023, 0.6403, 0.7059], ["O", 0.5428, 0.0112, 0.5015], ["O", 0.9674, 0.5804, 0.6946], ["O", 0.3464, 0.9354, 0.8914], ["Ta", 0.0009, 0.9834, 0.9416], ["O", 0.4701, 0.0897, 0.5757], ["Ga", 0.8577, 0.3025, 0.6366], ["O", 0.7491, 0.7319, 0.8816], ["Ga", 0.8835, 0.5654, 0.5425], ["Ga", 0.1586, 0.6169, 0.59], ["O", 0.6677, 0.2379, 0.5268], ["O", 0.6084, 0.2856, 0.6105], ["O", 0.9124, 0.8444, 0.8201], ["O", 0.9183, 0.9687, 0.4686], ["Ga", 0.4198, 0.6024, 0.8116], ["O", 0.0892, 0.0839, 0.9754], ["O", 0.4022, 0.6032, 0.6711], ["Ta", 0.6965, 0.2422, 0.7645], ["Ta", 0.469, 0.0571, 0.7293], ["Ga", 0.6739, 0.0969, 0.5023], ["O", 0.1585, 0.0611, 0.8134], ["O", 0.3087, 0.4657, 0.5278], ["Ta", 0.383, 0.8606, 0.7853], ["Ga", 0.0583, 0.7088, 0.6832], ["O", 0.651, 0.9006, 0.5679], ["O", 0.6692, 0.1132, 0.4495], ["O", 0.3737, 0.1907, 0.7375], ["Ta", 0.7685, 0.2328, 0.9396], ["O", 0.9415, 0.9756, 0.7453], ["Ta", 0.2153, 0.5223, 0.745], ["Ga", 0.2479, 0.8156, 0.5497], ["O", 0.7441, 0.8182, 0.7529], ["O", 0.7735, 0.6598, 0.5664], ["Ga", 0.8627, 0.8297, 0.8717]]}, "structure_after_r2scan": {"lattice_angstrom": [[11.81, 0.0, 0.0], [0.0, 11.81, 0.0], [0.0, 0.0, 34.1]], "sites_fractional": [["In", 0.028, 0.0142, 0.4261], ["In", 0.2445, 0.2543, 0.428], ["In", 0.9681, 0.4866, 0.4428], ["In", 0.2764, 0.7382, 0.4446], ["In", 0.5187, 0.9932, 0.4429], ["In", 0.7573, 0.2428, 0.4215], ["In", 0.4937, 0.487, 0.4275], ["In", 0.728, 0.7301, 0.4331], ["P", 0.1071, 0.3804, 0.3912], ["P", 0.3822, 0.1156, 0.3963], ["P", 0.1422, 0.8605, 0.3953], ["P", 0.3689, 0.6233, 0.3875], ["P", 0.6237, 0.3689, 0.3849], ["P", 0.8888, 0.1204, 0.3842], ["P", 0.6262, 0.8772, 0.3912], ["P", 0.874, 0.6229, 0.3934], ["In", 0.0042, 0.2547, 0.3436], ["In", 0.2538, 0.9967, 0.3488], ["In", 0.0034, 0.7508, 0.3487], ["In", 0.2428, 0.4978, 0.3468], ["In", 0.4934, 0.2413, 0.3462], ["In", 0.749, 0.9971, 0.3459], ["In", 0.4982, 0.7499, 0.3472], ["In", 0.7509, 0.5018, 0.3459], ["P", 0.125, 0.125, 0.303], ["P", 0.375, 0.375, 0.303], ["P", 0.125, 0.625, 0.303], ["P", 0.375, 0.875, 0.303], ["P", 0.625, 0.125, 0.303], ["P", 0.875, 0.375, 0.303], ["P", 0.625, 0.625, 0.303], ["P", 0.875, 0.875, 0.303], ["In", 0.0, 0.0, 0.2597], ["In", 0.25, 0.25, 0.2597], ["In", 0.0, 0.5, 0.2597], ["In", 0.25, 0.75, 0.2597], ["In", 0.5, 0.0, 0.2597], ["In", 0.75, 0.25, 0.2597], ["In", 0.5, 0.5, 0.2597], ["In", 0.75, 0.75, 0.2597], ["P", 0.125, 0.375, 0.2165], ["P", 0.375, 0.125, 0.2165], ["P", 0.125, 0.875, 0.2165], ["P", 0.375, 0.625, 0.2165], ["P", 0.625, 0.375, 0.2165], ["P", 0.875, 0.125, 0.2165], ["P", 0.625, 0.875, 0.2165], ["P", 0.875, 0.625, 0.2165], ["In", 0.0, 0.25, 0.1732], ["In", 0.25, 0.0, 0.1732], ["In", 0.0, 0.75, 0.1732], ["In", 0.25, 0.5, 0.1732], ["In", 0.5, 0.25, 0.1732], ["In", 0.75, 0.0, 0.1732], ["In", 0.5, 0.75, 0.1732], ["In", 0.75, 0.5, 0.1732], ["P", 0.125, 0.125, 0.1299], ["P", 0.375, 0.375, 0.1299], ["P", 0.125, 0.625, 0.1299], ["P", 0.375, 0.875, 0.1299], ["P", 0.625, 0.125, 0.1299], ["P", 0.875, 0.375, 0.1299], ["P", 0.625, 0.625, 0.1299], ["P", 0.875, 0.875, 0.1299], ["In", 0.9956, 0.0053, 0.087], ["In", 0.2472, 0.2576, 0.0859], ["In", 0.9971, 0.5002, 0.0857], ["In", 0.2587, 0.7438, 0.0875], ["In", 0.495, 0.0043, 0.0872], ["In", 0.7544, 0.2453, 0.0858], ["In", 0.4905, 0.5107, 0.0831], ["In", 0.745, 0.7482, 0.0845], ["P", 0.1309, 0.392, 0.0411], ["P", 0.3666, 0.1247, 0.0432], ["P", 0.1276, 0.8722, 0.0499], ["P", 0.3905, 0.6571, 0.0378], ["P", 0.6222, 0.3727, 0.0434], ["P", 0.8855, 0.1318, 0.0421], ["P", 0.6317, 0.8937, 0.0431], ["P", 0.8625, 0.6119, 0.0378], ["In", 0.0354, 0.2473, 0.9954], ["In", 0.2371, 0.9911, 0.9999], ["In", 0.9969, 0.755, 0.0079], ["In", 0.2344, 0.5528, 0.0016], ["In", 0.5202, 0.2255, 0.0022], ["In", 0.7668, 0.9999, 0.9938], ["In", 0.5164, 0.8503, 0.9833], ["In", 0.7724, 0.4469, 0.9956], ["O", 0.0837, 0.6271, 0.6373], ["O", 0.4566, 0.3194, 0.5504], ["O", 0.5881, 0.3496, 0.7441], ["Ga", 0.9389, 0.5272, 0.7467], ["O", 0.7351, 0.368, 0.7972], ["O", 0.3302, 0.8072, 0.8314], ["Ga", 0.4995, 0.9429, 0.5516], ["Ta", 0.7788, 0.9841, 0.6019], ["O", 0.6581, 0.9113, 0.9507], ["O", 0.0904, 0.0215, 0.5316], ["O", 0.1091, 0.6592, 0.971], ["O", 0.9135, 0.8927, 0.9802], ["O", 0.7625, 0.2966, 0.6765], ["O", 0.0467, 0.5929, 0.5544], ["O", 0.0315, 0.3418, 0.6463], ["O", 0.6806, 0.609, 0.8147], ["O", 0.2906, 0.582, 0.7907], ["Ga", 0.6421, 0.2056, 0.6613], ["O", 0.3071, 0.1724, 0.8895], ["Ga", 0.4495, 0.3235, 0.721], ["O", 0.3813, 0.6153, 0.4783], ["O", 0.8888, 0.3199, 0.9708], ["O", 0.698, 0.0724, 0.6371], ["O", 0.1366, 0.5617, 0.466], ["Ga", 0.0044, 0.4993, 0.6514], ["Ga", 0.7275, 0.7047, 0.6197], ["Ga", 0.7583, 0.4855, 0.6809], ["Ga", 0.9557, 0.1205, 0.7669], ["Ga", 0.5735, 0.6305, 0.6758], ["Ta", 0.905, 0.8043, 0.7707], ["Ga", 0.3302, 0.389, 0.5783], ["Ga", 0.0679, 0.9332, 0.7143], ["Ta", 0.4065, 0.0724, 0.9161], ["Ga", 0.0761, 0.6566, 0.5049], ["O", 0.6866, 0.1373, 0.8055], ["O", 0.5019, 0.7322, 0.7883], ["Ga", 0.7419, 0.7948, 0.5395], ["O", 0.6989, 0.3763, 0.945], ["O", 0.6063, 0.4764, 0.6691], ["O", 0.1968, 0.459, 0.6], ["Ga", 0.7873, 0.1061, 0.8471], ["Ga", 0.2767, 0.9814, 0.6669], ["O", 0.2784, 0.2614, 0.8021], ["O", 0.2618, 0.1621, 0.5329], ["O", 0.943, 0.1719, 0.5117], ["Ga", 0.0788, 0.9219, 0.6126], ["O", 0.061, 0.8635, 0.6643], ["O", 0.4217, 0.2246, 0.9503], ["Ta", 0.3876, 0.7759, 0.8894], ["O", 0.0895, 0.2613, 0.8557], ["O", 0.7736, 0.2105, 0.8861], ["O", 0.6157, 0.1371, 0.7216], ["O", 0.9873, 0.8235, 0.9097], ["O", 0.7984, 0.472, 0.7336], ["Ga", 0.9058, 0.2723, 0.5519], ["O", 0.5394, 0.9217, 0.7584], ["Ga", 0.6411, 0.9334, 0.8981], ["O", 0.1351, 0.1249, 0.4576], ["Ga", 0.5617, 0.2215, 0.568], ["O", 0.1265, 0.8049, 0.5826], ["Ga", 0.2381, 0.2821, 0.8539], ["O", 0.3166, 0.8032, 0.7448], ["O", 0.8542, 0.2153, 0.5971], ["O", 0.0307, 0.0362, 0.8921], ["O", 0.3063, 0.6788, 0.5772], ["O", 0.1512, 0.3281, 0.4852], ["O", 0.8362, 0.4168, 0.5399], ["O", 0.492, 0.2767, 0.671], ["O", 0.0815, 0.4672, 0.7576], ["O", 0.585, 0.4155, 0.4825], ["Ga", 0.4628, 0.6395, 0.582], ["O", 0.7907, 0.8463, 0.627], ["O", 0.5302, 0.583, 0.5358], ["Ta", 0.359, 0.7335, 0.6947], ["Ga", 0.1353, 0.3144, 0.6065], ["Ta", 0.2331, 0.1386, 0.7727], ["Ga", 0.1247, 0.7571, 0.9283], ["O", 0.3236, 0.4137, 0.7264], ["O", 0.7389, 0.6461, 0.6691], ["O", 0.4248, 0.0109, 0.6834], ["O", 0.1994, 0.0132, 0.7131], ["O", 0.1653, 0.2947, 0.9523], ["Ga", 0.6315, 0.7024, 0.8559], ["O", 0.8884, 0.8448, 0.538], ["O", 0.1888, 0.766, 0.5025], ["O", 0.4838, 0.7847, 0.543], ["O", 0.8754, 0.0942, 0.9491], ["O", 0.092, 0.1825, 0.7529], ["Ga", 0.4735, 0.4445, 0.5185], ["O", 0.5537, 0.8398, 0.8662], ["O", 0.5037, 0.4781, 0.7958], ["Ta", 0.1223, 0.185, 0.511], ["O", 0.1481, 0.8959, 0.9533], ["Ta", 0.5066, 0.7082, 0.4919], ["O", 0.3524, 0.3888, 0.4505], ["Ga", 0.2453, 0.4574, 0.4825], ["O", 0.2441, 0.7159, 0.8987], ["O", 0.0645, 0.2772, 0.5602], ["O", 0.6736, 0.7739, 0.4925], ["O", 0.4328, 0.8309, 0.4634], ["O", 0.2082, 0.0274, 0.6208], ["O", 0.7764, 0.9664, 0.8722], ["O", 0.3982, 0.9932, 0.9668], ["Ga", 0.6098, 0.766, 0.7474], ["O", 0.5504, 0.0669, 0.8967], ["O", 0.9243, 0.1081, 0.8198], ["O", 0.2796, 0.2506, 0.6038], ["O", 0.4516, 0.758, 0.9383], ["O", 0.4359, 0.4833, 0.6041], ["O", 0.4746, 0.6423, 0.8632], ["O", 0.5688, 0.6836, 0.6197], ["O", 0.0408, 0.7858, 0.7336], ["O", 0.8564, 0.4674, 0.6364], ["O", 0.9446, 0.9947, 0.5971], ["Ta", 0.9367, 0.9927, 0.5239], ["Ga", 0.5239, 0.3948, 0.6349], ["Ga", 0.0598, 0.1156, 0.8487], ["O", 0.299, 0.8256, 0.6569], ["O", 0.6665, 0.1567, 0.9733], ["Ta", 0.6509, 0.4995, 0.777], ["O", 0.9246, 0.6108, 0.4921], ["O", 0.9152, 0.6492, 0.7773], ["O", 0.7849, 0.0462, 0.5434], ["O", 0.2956, 0.3967, 0.8833], ["Ga", 0.7246, 0.3745, 0.501], ["O", 0.5884, 0.6307, 0.4486], ["O", 0.8283, 0.367, 0.4602], ["Ta", 0.3034, 0.3344, 0.9342], ["O", 0.3374, 0.9448, 0.5579], ["O", 0.519, 0.7744, 0.7004], ["O", 0.3669, 0.0194, 0.7763], ["O", 0.8456, 0.2073, 0.7455], ["Ga", 0.3117, 0.0965, 0.5794], ["O", 0.3366, 0.4584, 0.9642], ["O", 0.6168, 0.6077, 0.735], ["O", 0.2127, 0.6392, 0.7089], ["O", 0.55, 0.0109, 0.5049], ["O", 0.9793, 0.5788, 0.6972], ["O", 0.3562, 0.9351, 0.8933], ["Ta", 0.0055, 0.9859, 0.9428], ["O", 0.4799, 0.0903, 0.579], ["Ga", 0.8688, 0.3063, 0.6381], ["O", 0.7575, 0.732, 0.8836], ["Ga", 0.8888, 0.5683, 0.5439], ["Ga", 0.1657, 0.6171, 0.5915], ["O", 0.6768, 0.2392, 0.5288], ["O", 0.6193, 0.288, 0.6118], ["O", 0.9226, 0.8435, 0.822], ["O", 0.9239, 0.9633, 0.4715], ["Ga", 0.4302, 0.6003, 0.814], ["O", 0.0934, 0.0843, 0.9773], ["O", 0.4115, 0.5977, 0.6763], ["Ta", 0.7055, 0.2405, 0.7653], ["Ta", 0.4812, 0.0546, 0.7309], ["Ga", 0.6807, 0.0969, 0.5049], ["O", 0.1679, 0.0558, 0.8127], ["O", 0.3171, 0.4649, 0.5297], ["Ta", 0.396, 0.8591, 0.7873], ["Ga", 0.0697, 0.7079, 0.6857], ["O", 0.6572, 0.8983, 0.5712], ["O", 0.6738, 0.1145, 0.4523], ["O", 0.3843, 0.1869, 0.7379], ["Ta", 0.7719, 0.236, 0.94], ["O", 0.9515, 0.9734, 0.7472], ["Ta", 0.2256, 0.5188, 0.7471], ["Ga", 0.2534, 0.8162, 0.5516], ["O", 0.7548, 0.8145, 0.7554], ["O", 0.7786, 0.6599, 0.5687], ["Ga", 0.8705, 0.8302, 0.8732]]}, "definitions": "The barrier for holes is the channel's valence edge less the insulator's, and that for electrons is the insulator's conduction edge less the channel's. By our own rule, the glass's valence edge passes over one filled level for every 20 anions, which in oxides usually puts it 0.2 to 0.7 eV under the highest, and with nitrogen can put it further. Its conduction edge passes over up to as many empty levels that are spread over fewer than ten atoms.", "run_times": ["r²SCAN and HSE06 on the channel's crystal in our DFT code (8 atoms): 28 s on 16 vCPUs (AMD EPYC).", "melt, quench and vibrations of the glass with PET-MAD, 6 runs (112 atoms): 1,640 to 2,777 s each on 4 vCPUs (AMD EPYC).", "r²SCAN relaxation of the glass in our DFT code, 6 runs (112 atoms): 153 to 510 s each on 16 vCPUs (AMD EPYC, Intel Xeon).", "levels of the glass in our DFT code, once with HSE06 and twice with dielectric-dependent PBE0, 6 runs (112 atoms): 334 to 880 s each on 16 vCPUs (AMD EPYC, Intel Xeon).", "melt and quench of the insulator on the channel with PET-MAD, 10 runs (257 atoms): 969 to 1,777 s each on 16 vCPUs (AMD EPYC, Intel Xeon).", "r²SCAN relaxation of the stack in our DFT code, 10 runs (257 atoms): 211 to 493 s each on 16 vCPUs (AMD EPYC, Intel Xeon)."]}